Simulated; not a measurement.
{"material": "monolayer MoS₂ on Tl(0001)", "family": "contacts to monolayer semiconductors", "design": {"channel": "MoS2", "contact": "Tl", "face": null}, "system": "monolayer MoS₂ on Tl(0001)", "channel": "MoS₂", "contact": "Tl", "contact_structure": "hcp", "contact_face": "(0001)", "method": "One unstrained sheet on a slab of the contact, relaxed in r²SCAN+rVV10 by our DFT code, with 0.1 eV of Gaussian smearing, from a structure that the learned potential PET-MAD had chosen and relaxed. The Fermi level and the electrostatic potential are from r²SCAN+rVV10 single points in our DFT code. The work of separation is from r²SCAN+rVV10 single points on the whole and its two parts, in our DFT code. The free sheet's HSE06 band edges, from our DFT code, with corrections for spin–orbit coupling and the k-mesh from r²SCAN+rVV10 in VASP 6.6.1 (our patched build), are placed by the electrostatic potential at the sheet's innermost atoms. The values are the cells' weighted mean. The sheet can shift the work function even of this contact's underside, so that is taken from a single point on each bare slab, with the contact's atoms left in place, in r²SCAN+rVV10 in our DFT code. The change in the vacuum level is counted from that bare underside too, so it includes any change that the sheet makes by moving the contact's top atoms.", "check_against_measurements": {"summary": "Against published spectra of 18 monolayers on clean conductors (such as those of Bruix et al.), hole barriers were 0.20 eV off (root mean square, and 0.64 at worst), and the change from one channel to another 0.13 eV off, while three monolayer transistors' electron barriers (Xing et al. and Liu et al.) were 0.16 to 0.63 eV under the calculated ones. The change from one contact to another is much less sure: in those spectra it was 0.23 eV off, no better than predicting no change (0.20), and in devices, mostly of thicker flakes that were calculated as one sheet, it was 0.34 eV off against 0.42, a gain that rests on one laboratory's series, with only 5 of 14 large calculated changes measured at half their size or more. One more measured contact gave no result, as its relaxation didn't settle. A later comparison, with one spectrum each of MoSSe, WSSe, PtTe₂, phosphorene, arsenene and PbI₂ (such as that of Sakano et al.), was worse: their hole barriers were 0.38 eV off (0.73 for phosphorene), and a change of channel 0.41 eV, against 0.73 for predicting none. Beyond those, only the dichalcogenides of Mo and W, PtSe₂, InSe and GaSe were compared. The other properties, the metallic compounds and most of the other contacts weren't.", "properties": {"electron barrier": {"bar": "missed, with an error of 0.23 eV in a change of contact in spectra, against 0.20 for predicting no change, though it met the bar in devices and, over all the spectra, for a change of channel", "least_change_taken_as_resolved": "0.45 eV"}, "hole barrier": {"bar": "missed, with an error of 0.23 eV in a change of contact in spectra, against 0.20 for predicting no change, though it met the bar in devices and, over all the spectra, for a change of channel", "least_change_taken_as_resolved": "0.45 eV"}}, "failed": {"a barrier's change between two contacts, against spectra": "an error in a change of 0.23 eV, against a bar of 0.40 and 0.20 for predicting no change, though it beat that against devices"}}, "limits": "This is an ideal, clean and static contact to an undoped sheet, unlike a metal that is evaporated straight onto one. The free sheet's edges are moved rigidly, which leaves out the contact's screening of the gap and the mixing of their states. Barriers read from transistors can be far lower. Only pure Fe, Co and Ni have spin, and no charge density wave is looked for, though a contact's free top layer can relax into one. A thin slab's work function and the change in its vacuum level swing with its thickness, and the sheet can settle differently on each slab. Here the two slabs' changes are 0.13 eV apart (3.5% of the work function).", "definitions": "The electron barrier is the sheet's conduction edge less the Fermi level, and the hole barrier the Fermi level less its valence edge. The spacing is between the two facing planes of atoms. The work of separation parts the two without letting either relax.", "free_sheet": {"structure": "2H", "lattice_A": [3.172, 3.172], "ionisation_energy_eV": 6.305, "electron_affinity_eV": 4.228}, "values": {"electron_barrier_eV": 0.219, "hole_barrier_eV": 1.858, "work_function_of_slab_underside_eV": 3.559, "vacuum_level_change_on_adding_sheet_eV": 0.901, "rigid_work_of_separation_J_per_m2": 0.498, "spacing_between_outer_planes_A": 3.063}, "cells": [{"contact_thickness": "4 planes", "contact_strains": [0.0033, 0.0033], "area_A2": 139.44, "weight": 0.5, "values": {"electron_barrier_eV": 0.246, "hole_barrier_eV": 1.831, "work_function_of_slab_underside_eV": 3.527, "vacuum_level_change_on_adding_sheet_eV": 0.964, "rigid_work_of_separation_J_per_m2": 0.492, "spacing_between_outer_planes_A": 3.09}, "largest_force_eV_per_A": 0.031, "structure_from_learned_potential": {"cell_A": [[12.689, 0.0, 0.0], [-6.345, 10.989, 0.0], [0.0, 0.0, 28.701]], "symbols": ["Mo", "S", "S", "Mo", "S", "S", "Mo", "S", "S", "Mo", "S", "S", "Mo", "S", "S", "Mo", "S", "S", "Mo", "S", "S", "Mo", "S", "S", "Mo", "S", "S", "Mo", "S", "S", "Mo", "S", "S", "Mo", "S", "S", "Mo", "S", "S", "Mo", "S", "S", "Mo", "S", "S", "Mo", "S", "S", "Tl", "Tl", "Tl", "Tl", "Tl", "Tl", "Tl", "Tl", "Tl", "Tl", "Tl", "Tl", "Tl", "Tl", "Tl", "Tl", "Tl", "Tl", "Tl", "Tl", "Tl", "Tl", "Tl", "Tl", "Tl", "Tl", "Tl", "Tl", "Tl", "Tl", "Tl", "Tl", "Tl", "Tl", "Tl", "Tl", "Tl", "Tl", "Tl", "Tl", "Tl", "Tl", "Tl", "Tl", "Tl", "Tl", "Tl", "Tl", "Tl", "Tl", "Tl", "Tl"], "positions_A": [[7.518, 5.958, 20.136], [7.518, 7.789, 21.697], [7.514, 7.789, 18.581], [5.93, 8.704, 20.14], [5.933, 10.537, 21.701], [5.93, 10.536, 18.59], [4.346, 11.453, 20.143], [4.346, 13.287, 21.7], [4.35, 13.284, 18.591], [2.76, 14.202, 20.14], [2.759, 16.034, 21.697], [2.763, 16.031, 18.581], [10.692, 5.959, 20.135], [10.689, 7.79, 21.697], [10.691, 7.792, 18.578], [9.103, 8.704, 20.136], [9.104, 10.537, 21.697], [9.102, 10.538, 18.58], [7.519, 11.451, 20.138], [7.52, 13.285, 21.697], [7.521, 13.284, 18.584], [5.934, 14.2, 20.139], [5.932, 16.034, 21.696], [5.937, 16.03, 18.58], [13.863, 5.959, 20.135], [13.86, 7.79, 21.697], [13.863, 7.795, 18.581], [12.274, 8.707, 20.136], [12.273, 10.538, 21.698], [12.278, 10.544, 18.582], [10.689, 11.454, 20.136], [10.689, 13.286, 21.695], [10.691, 13.288, 18.579], [9.105, 14.201, 20.135], [9.104, 16.032, 21.694], [9.107, 16.033, 18.579], [17.034, 5.958, 20.136], [17.033, 7.788, 21.698], [17.032, 7.791, 18.586], [15.446, 8.705, 20.14], [15.447, 10.537, 21.701], [15.449, 10.541, 18.592], [13.861, 11.455, 20.141], [13.86, 13.288, 21.698], [13.865, 13.288, 18.586], [12.275, 14.201, 20.136], [12.275, 16.032, 21.695], [12.276, 16.032, 18.58], [-0.041, -0.019, 15.348], [3.392, 0.833, 15.367], [0.954, 3.355, 15.356], [-1.468, 5.9, 15.4], [-3.937, 8.439, 15.403], [6.834, 1.683, 15.348], [4.372, 4.215, 15.414], [1.939, 6.766, 15.37], [-0.501, 9.302, 15.385], [10.247, 2.51, 15.349], [7.798, 5.05, 15.363], [5.336, 7.606, 15.355], [2.911, 10.147, 15.359], [-0.488, 1.972, 12.497], [2.928, 2.818, 12.497], [0.488, 5.354, 12.497], [-1.952, 7.89, 12.497], [-4.392, 10.426, 12.497], [6.345, 3.663, 12.497], [3.904, 6.199, 12.497], [1.464, 8.735, 12.497], [5.368, 0.282, 12.497], [9.761, 4.508, 12.497], [7.321, 7.044, 12.497], [4.88, 9.58, 12.497], [8.785, 1.127, 12.497], [0.0, 0.0, 9.786], [3.416, 0.845, 9.786], [0.976, 3.381, 9.786], [-1.464, 5.917, 9.786], [-3.904, 8.453, 9.786], [6.833, 1.691, 9.786], [4.392, 4.227, 9.786], [1.952, 6.763, 9.786], [-0.488, 9.298, 9.786], [10.249, 2.536, 9.786], [7.809, 5.072, 9.786], [5.368, 7.608, 9.786], [2.928, 10.144, 9.786], [-0.488, 1.972, 7.0], [2.928, 2.818, 7.0], [0.488, 5.354, 7.0], [-1.952, 7.89, 7.0], [-4.392, 10.426, 7.0], [6.345, 3.663, 7.0], [3.904, 6.199, 7.0], [1.464, 8.735, 7.0], [5.368, 0.282, 7.0], [9.761, 4.508, 7.0], [7.321, 7.044, 7.0], [4.88, 9.58, 7.0], [8.785, 1.127, 7.0]]}, "structure_after_dft": {"cell_A": [[12.689, 0.0, 0.0], [-6.345, 10.989, 0.0], [0.0, 0.0, 28.701]], "symbols": ["Mo", "S", "S", "Mo", "S", "S", "Mo", "S", "S", "Mo", "S", "S", "Mo", "S", "S", "Mo", "S", "S", "Mo", "S", "S", "Mo", "S", "S", "Mo", "S", "S", "Mo", "S", "S", "Mo", "S", "S", "Mo", "S", "S", "Mo", "S", "S", "Mo", "S", "S", "Mo", "S", "S", "Mo", "S", "S", "Tl", "Tl", "Tl", "Tl", "Tl", "Tl", "Tl", "Tl", "Tl", "Tl", "Tl", "Tl", "Tl", "Tl", "Tl", "Tl", "Tl", "Tl", "Tl", "Tl", "Tl", "Tl", "Tl", "Tl", "Tl", "Tl", "Tl", "Tl", "Tl", "Tl", "Tl", "Tl", "Tl", "Tl", "Tl", "Tl", "Tl", "Tl", "Tl", "Tl", "Tl", "Tl", "Tl", "Tl", "Tl", "Tl", "Tl", "Tl", "Tl", "Tl", "Tl", "Tl"], "positions_A": [[7.521, 5.959, 19.998], [7.522, 7.787, 21.558], [7.513, 7.79, 18.436], [5.931, 8.703, 20.008], [5.938, 10.534, 21.57], [5.926, 10.536, 18.457], [4.348, 11.455, 20.021], [4.352, 13.292, 21.572], [4.351, 13.281, 18.46], [2.765, 14.205, 20.011], [2.764, 16.041, 21.559], [2.768, 16.03, 18.439], [10.696, 5.962, 19.999], [10.692, 7.793, 21.555], [10.693, 7.793, 18.429], [9.105, 8.705, 19.998], [9.109, 10.536, 21.557], [9.101, 10.538, 18.435], [7.52, 11.452, 20.007], [7.527, 13.287, 21.56], [7.518, 13.279, 18.441], [5.939, 14.202, 20.008], [5.938, 16.038, 21.558], [5.938, 16.029, 18.436], [13.866, 5.963, 19.996], [13.858, 7.791, 21.559], [13.864, 7.8, 18.438], [12.276, 8.712, 20.0], [12.271, 10.541, 21.56], [12.281, 10.548, 18.439], [10.689, 11.457, 19.997], [10.691, 13.289, 21.552], [10.693, 13.288, 18.428], [9.107, 14.203, 19.995], [9.106, 16.033, 21.551], [9.105, 16.034, 18.426], [17.036, 5.959, 19.995], [17.034, 7.785, 21.561], [17.029, 7.796, 18.443], [15.447, 8.709, 20.01], [15.445, 10.539, 21.572], [15.451, 10.546, 18.461], [13.862, 11.46, 20.012], [13.86, 13.294, 21.564], [13.872, 13.29, 18.447], [12.278, 14.205, 19.998], [12.277, 16.035, 21.552], [12.279, 16.035, 18.428], [-0.011, 0.014, 15.317], [3.384, 0.852, 15.379], [0.954, 3.409, 15.344], [-1.473, 5.922, 15.379], [-3.908, 8.452, 15.382], [6.811, 1.657, 15.336], [4.387, 4.217, 15.35], [1.976, 6.772, 15.368], [-0.491, 9.288, 15.369], [10.231, 2.529, 15.312], [7.803, 5.041, 15.374], [5.395, 7.601, 15.347], [2.938, 10.137, 15.305], [-0.488, 1.972, 12.593], [2.928, 2.818, 12.593], [0.488, 5.354, 12.593], [-1.952, 7.89, 12.593], [-4.392, 10.426, 12.593], [6.345, 3.663, 12.593], [3.904, 6.199, 12.593], [1.464, 8.735, 12.593], [5.368, 0.282, 12.593], [9.761, 4.508, 12.593], [7.321, 7.044, 12.593], [4.88, 9.58, 12.593], [8.785, 1.127, 12.593], [0.0, 0.0, 9.968], [3.416, 0.845, 9.968], [0.976, 3.381, 9.968], [-1.464, 5.917, 9.968], [-3.904, 8.453, 9.968], [6.833, 1.691, 9.968], [4.392, 4.227, 9.968], [1.952, 6.763, 9.968], [-0.488, 9.298, 9.968], [10.249, 2.536, 9.968], [7.809, 5.072, 9.968], [5.368, 7.608, 9.968], [2.928, 10.144, 9.968], [-0.488, 1.972, 7.261], [2.928, 2.818, 7.261], [0.488, 5.354, 7.261], [-1.952, 7.89, 7.261], [-4.392, 10.426, 7.261], [6.345, 3.663, 7.261], [3.904, 6.199, 7.261], [1.464, 8.735, 7.261], [5.368, 0.282, 7.261], [9.761, 4.508, 7.261], [7.321, 7.044, 7.261], [4.88, 9.58, 7.261], [8.785, 1.127, 7.261]]}}, {"contact_thickness": "5 planes", "contact_strains": [0.0033, 0.0033], "area_A2": 139.44, "weight": 0.5, "values": {"electron_barrier_eV": 0.193, "hole_barrier_eV": 1.885, "work_function_of_slab_underside_eV": 3.591, "vacuum_level_change_on_adding_sheet_eV": 0.838, "rigid_work_of_separation_J_per_m2": 0.504, "spacing_between_outer_planes_A": 3.035}, "largest_force_eV_per_A": 0.025, "structure_from_learned_potential": {"cell_A": [[12.689, 0.0, 0.0], [-6.345, 10.989, 0.0], [0.0, 0.0, 31.489]], "symbols": ["Mo", "S", "S", "Mo", "S", "S", "Mo", "S", "S", "Mo", "S", "S", "Mo", "S", "S", "Mo", "S", "S", "Mo", "S", "S", "Mo", "S", "S", "Mo", "S", "S", "Mo", "S", "S", "Mo", "S", "S", "Mo", "S", "S", "Mo", "S", "S", "Mo", "S", "S", "Mo", "S", "S", "Mo", "S", "S", "Tl", "Tl", "Tl", "Tl", "Tl", "Tl", "Tl", "Tl", "Tl", "Tl", "Tl", "Tl", "Tl", "Tl", "Tl", "Tl", "Tl", "Tl", "Tl", "Tl", "Tl", "Tl", "Tl", "Tl", "Tl", "Tl", "Tl", "Tl", "Tl", "Tl", "Tl", "Tl", "Tl", "Tl", "Tl", "Tl", "Tl", "Tl", "Tl", "Tl", "Tl", "Tl", "Tl", "Tl", "Tl", "Tl", "Tl", "Tl", "Tl", "Tl", "Tl", "Tl", "Tl", "Tl", "Tl", "Tl", "Tl", "Tl", "Tl", "Tl", "Tl", "Tl", "Tl", "Tl", "Tl"], "positions_A": [[7.517, 5.961, 22.924], [7.517, 7.793, 24.486], [7.514, 7.793, 21.369], [5.93, 8.708, 22.928], [5.932, 10.541, 24.488], [5.929, 10.54, 21.378], [4.345, 11.456, 22.93], [4.345, 13.29, 24.488], [4.349, 13.288, 21.378], [2.76, 14.206, 22.927], [2.759, 16.037, 24.485], [2.762, 16.035, 21.368], [10.691, 5.963, 22.923], [10.689, 7.794, 24.485], [10.691, 7.795, 21.365], [9.103, 8.708, 22.924], [9.104, 10.54, 24.485], [9.102, 10.541, 21.367], [7.519, 11.455, 22.926], [7.519, 13.289, 24.485], [7.521, 13.288, 21.371], [5.934, 14.204, 22.927], [5.932, 16.037, 24.485], [5.936, 16.034, 21.368], [13.863, 5.963, 22.923], [13.859, 7.794, 24.485], [13.863, 7.798, 21.368], [12.274, 8.711, 22.924], [12.273, 10.542, 24.486], [12.278, 10.548, 21.37], [10.688, 11.458, 22.924], [10.689, 13.29, 24.483], [10.69, 13.292, 21.367], [9.105, 14.205, 22.923], [9.103, 16.036, 24.483], [9.106, 16.037, 21.367], [17.034, 5.961, 22.924], [17.032, 7.792, 24.487], [17.032, 7.794, 21.374], [15.446, 8.709, 22.927], [15.446, 10.541, 24.489], [15.448, 10.545, 21.38], [13.861, 11.459, 22.929], [13.86, 13.291, 24.486], [13.864, 13.292, 21.374], [12.275, 14.205, 22.924], [12.275, 16.036, 24.484], [12.276, 16.035, 21.368], [-0.058, -0.032, 18.147], [3.374, 0.829, 18.17], [0.949, 3.348, 18.153], [-1.471, 5.901, 18.209], [-3.955, 8.432, 18.212], [6.826, 1.694, 18.145], [4.36, 4.216, 18.214], [1.924, 6.775, 18.171], [-0.519, 9.313, 18.19], [10.249, 2.511, 18.146], [7.794, 5.049, 18.164], [5.314, 7.602, 18.153], [2.892, 10.156, 18.154], [-0.488, 1.972, 15.291], [2.928, 2.818, 15.291], [0.488, 5.354, 15.291], [-1.952, 7.89, 15.291], [-4.392, 10.426, 15.291], [6.345, 3.663, 15.291], [3.904, 6.199, 15.291], [1.464, 8.735, 15.291], [5.368, 0.282, 15.291], [9.761, 4.508, 15.291], [7.321, 7.044, 15.291], [4.88, 9.58, 15.291], [8.785, 1.127, 15.291], [0.0, 0.0, 12.543], [3.416, 0.845, 12.543], [0.976, 3.381, 12.543], [-1.464, 5.917, 12.543], [-3.904, 8.453, 12.543], [6.833, 1.691, 12.543], [4.392, 4.227, 12.543], [1.952, 6.763, 12.543], [-0.488, 9.298, 12.543], [10.249, 2.536, 12.543], [7.809, 5.072, 12.543], [5.368, 7.608, 12.543], [2.928, 10.144, 12.543], [-0.488, 1.972, 9.805], [2.928, 2.818, 9.805], [0.488, 5.354, 9.805], [-1.952, 7.89, 9.805], [-4.392, 10.426, 9.805], [6.345, 3.663, 9.805], [3.904, 6.199, 9.805], [1.464, 8.735, 9.805], [5.368, 0.282, 9.805], [9.761, 4.508, 9.805], [7.321, 7.044, 9.805], [4.88, 9.58, 9.805], [8.785, 1.127, 9.805], [0.0, 0.0, 7.0], [3.416, 0.845, 7.0], [0.976, 3.381, 7.0], [-1.464, 5.917, 7.0], [-3.904, 8.453, 7.0], [6.833, 1.691, 7.0], [4.392, 4.227, 7.0], [1.952, 6.763, 7.0], [-0.488, 9.298, 7.0], [10.249, 2.536, 7.0], [7.809, 5.072, 7.0], [5.368, 7.608, 7.0], [2.928, 10.144, 7.0]]}, "structure_after_dft": {"cell_A": [[12.689, 0.0, 0.0], [-6.345, 10.989, 0.0], [0.0, 0.0, 31.489]], "symbols": ["Mo", "S", "S", "Mo", "S", "S", "Mo", "S", "S", "Mo", "S", "S", "Mo", "S", "S", "Mo", "S", "S", "Mo", "S", "S", "Mo", "S", "S", "Mo", "S", "S", "Mo", "S", "S", "Mo", "S", "S", "Mo", "S", "S", "Mo", "S", "S", "Mo", "S", "S", "Mo", "S", "S", "Mo", "S", "S", "Tl", "Tl", "Tl", "Tl", "Tl", "Tl", "Tl", "Tl", "Tl", "Tl", "Tl", "Tl", "Tl", "Tl", "Tl", "Tl", "Tl", "Tl", "Tl", "Tl", "Tl", "Tl", "Tl", "Tl", "Tl", "Tl", "Tl", "Tl", "Tl", "Tl", "Tl", "Tl", "Tl", "Tl", "Tl", "Tl", "Tl", "Tl", "Tl", "Tl", "Tl", "Tl", "Tl", "Tl", "Tl", "Tl", "Tl", "Tl", "Tl", "Tl", "Tl", "Tl", "Tl", "Tl", "Tl", "Tl", "Tl", "Tl", "Tl", "Tl", "Tl", "Tl", "Tl", "Tl", "Tl"], "positions_A": [[7.52, 5.962, 22.692], [7.522, 7.791, 24.251], [7.513, 7.794, 21.131], [5.931, 8.706, 22.702], [5.938, 10.537, 24.263], [5.926, 10.54, 21.153], [4.347, 11.458, 22.716], [4.351, 13.295, 24.265], [4.351, 13.284, 21.155], [2.764, 14.208, 22.705], [2.763, 16.044, 24.252], [2.766, 16.034, 21.134], [10.695, 5.966, 22.693], [10.691, 7.796, 24.248], [10.692, 7.796, 21.125], [9.105, 8.709, 22.692], [9.109, 10.539, 24.25], [9.101, 10.541, 21.13], [7.52, 11.456, 22.702], [7.527, 13.29, 24.253], [7.517, 13.282, 21.135], [5.938, 14.207, 22.702], [5.937, 16.042, 24.251], [5.936, 16.032, 21.131], [13.865, 5.966, 22.691], [13.858, 7.794, 24.252], [13.863, 7.802, 21.133], [12.275, 8.714, 22.694], [12.27, 10.544, 24.253], [12.281, 10.55, 21.134], [10.689, 11.46, 22.692], [10.691, 13.292, 24.245], [10.693, 13.29, 21.122], [9.106, 14.206, 22.689], [9.106, 16.036, 24.244], [9.104, 16.037, 21.12], [17.035, 5.962, 22.689], [17.034, 7.788, 24.255], [17.029, 7.8, 21.138], [15.447, 8.712, 22.704], [15.444, 10.542, 24.266], [15.45, 10.549, 21.157], [13.861, 11.463, 22.706], [13.86, 13.297, 24.257], [13.872, 13.293, 21.142], [12.277, 14.208, 22.691], [12.277, 16.038, 24.245], [12.279, 16.038, 21.122], [-0.004, 0.014, 18.07], [3.395, 0.855, 18.119], [0.963, 3.408, 18.102], [-1.468, 5.923, 18.114], [-3.904, 8.454, 18.117], [6.815, 1.668, 18.091], [4.39, 4.222, 18.118], [1.973, 6.772, 18.115], [-0.488, 9.294, 18.109], [10.238, 2.534, 18.067], [7.804, 5.049, 18.112], [5.392, 7.603, 18.099], [2.938, 10.142, 18.062], [-0.488, 1.972, 15.364], [2.928, 2.818, 15.364], [0.488, 5.354, 15.364], [-1.952, 7.89, 15.364], [-4.392, 10.426, 15.364], [6.345, 3.663, 15.364], [3.904, 6.199, 15.364], [1.464, 8.735, 15.364], [5.368, 0.282, 15.364], [9.761, 4.508, 15.364], [7.321, 7.044, 15.364], [4.88, 9.58, 15.364], [8.785, 1.127, 15.364], [0.0, 0.0, 12.723], [3.416, 0.845, 12.723], [0.976, 3.381, 12.723], [-1.464, 5.917, 12.723], [-3.904, 8.453, 12.723], [6.833, 1.691, 12.723], [4.392, 4.227, 12.723], [1.952, 6.763, 12.723], [-0.488, 9.298, 12.723], [10.249, 2.536, 12.723], [7.809, 5.072, 12.723], [5.368, 7.608, 12.723], [2.928, 10.144, 12.723], [-0.488, 1.972, 10.097], [2.928, 2.818, 10.097], [0.488, 5.354, 10.097], [-1.952, 7.89, 10.097], [-4.392, 10.426, 10.097], [6.345, 3.663, 10.097], [3.904, 6.199, 10.097], [1.464, 8.735, 10.097], [5.368, 0.282, 10.097], [9.761, 4.508, 10.097], [7.321, 7.044, 10.097], [4.88, 9.58, 10.097], [8.785, 1.127, 10.097], [0.0, 0.0, 7.393], [3.416, 0.845, 7.393], [0.976, 3.381, 7.393], [-1.464, 5.917, 7.393], [-3.904, 8.453, 7.393], [6.833, 1.691, 7.393], [4.392, 4.227, 7.393], [1.952, 6.763, 7.393], [-0.488, 9.298, 7.393], [10.249, 2.536, 7.393], [7.809, 5.072, 7.393], [5.368, 7.608, 7.393], [2.928, 10.144, 7.393]]}}], "notes_on_the_results": {"notes": ["in the slab's own method the sheet's conduction edge lies at +0.05 eV from the Fermi level, so with 0.1 eV of smearing electrons enter that band and hold the Fermi level there; the electron barrier uses HSE06's edge with its spin–orbit shift, which lies at +0.17 eV from that one"]}, "run_times": ["starting structure from the learned potential PET-MAD, 2 runs (100 to 113 atoms): 41 to 47 s each on 16 vCPUs (AMD EPYC).", "r²SCAN+rVV10 relaxation in our DFT code, 2 runs (100 to 113 atoms): 227 to 379 s each on 60 vCPUs (AMD EPYC).", "r²SCAN+rVV10 single point in our DFT code, 2 runs (100 to 113 atoms): 160 to 206 s each on 60 vCPUs (AMD EPYC).", "r²SCAN+rVV10 single points on the whole and its two parts in our DFT code (100 atoms): 248 s on 60 vCPUs (AMD EPYC).", "r²SCAN+rVV10 single points on the whole and its two parts in our DFT code (113 atoms): 162 s on 60 vCPUs (AMD EPYC).", "single point in r²SCAN+rVV10, in our DFT code, 2 runs (52 to 65 atoms): 162 to 193 s each on 16 vCPUs (Intel Xeon)."]}